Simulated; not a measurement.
{"formula": "Er2Fe12P7", "space_group": "Pm", "property": "plasma frequency and Fermi velocity", "method": {"name": "r²SCAN", "program": "Our DFT code and BoltzTraP2 26.3.1", "known_error": "In our tests on 28 metals, its plasma frequencies missed the measured ones by 13% in the median and were mostly too high, most of all in the magnets Fe and FeSn, at 1.7 and 2.6 times the measured."}, "notes": ["BoltzTraP2 interpolated the bands from 558 irreducible k-points. The sums over the Fermi surface are at 300 K, without spin–orbit coupling. The plasma frequency is Drude's, unscreened. All electrons are taken to have one mean free path λ, which isn't calculated. Correlations that make electrons heavier are left out.", "These are the figures of the magnetic order that is given, and can change much with that order.", "The remaining notes are on the crystal's structure and ground state.", "Er is calculated as trivalent, with its 4f electrons held in the core, so their moment and levels are left out. Its PAW file is pslibrary's, regenerated with an added f projector that was set by agreement with VASP.", "r²SCAN puts the magnetic metals Cr, Fe and Co too low in energy beside many of their compounds, so one that has been made can seem unstable, most of all where that element is among its competing phases.", "r²SCAN can give a metal moments that are too large, or that the real one lacks, and can choose the wrong order."], "caution": "The crystal's structure or ground state is in some doubt; see the notes after the results.", "structure": {"cell": {"a": 9.219, "b": 3.572, "c": 9.259, "beta": 119.3}, "sites": [["Er", "1a", 0, 0, 0], ["Er", "1b", 0.3323, 0.5, 0.6714], ["Fe", "1a", 0.0896, 0, 0.3844], ["Fe", "1a", 0.2938, 0, 0.9075], ["Fe", "1a", 0.3874, 0, 0.215], ["Fe", "1a", 0.6178, 0, 0.7128], ["Fe", "1a", 0.7784, 0, 0.1751], ["Fe", "1a", 0.8217, 0, 0.6101], ["Fe", "1b", 0.0491, 0.5, 0.7663], ["Fe", "1b", 0.2304, 0.5, 0.2852], ["Fe", "1b", 0.5488, 0.5, 0.129], ["Fe", "1b", 0.5774, 0.5, 0.4697], ["Fe", "1b", 0.7075, 0.5, 0.9431], ["Fe", "1b", 0.8972, 0.5, 0.4327], ["P", "1a", 0.0849, 0, 0.6351], ["P", "1a", 0.3749, 0, 0.459], ["P", "1a", 0.5444, 0, 0.9284], ["P", "1a", 0.6687, 0, 0.3379], ["P", "1b", 0.2517, 0.5, 0.0341], ["P", "1b", 0.7955, 0.5, 0.752], ["P", "1b", 0.9414, 0.5, 0.2016]], "relaxed_in": "r²SCAN", "starting_structure": "a calculated one from the Materials Project"}, "values": {"plasma_frequency_eV": 1.29, "rms_fermi_velocity_1e5_m_per_s": 1.29, "resistivity_times_mean_free_path_1e-16_ohm_m2": 41.7, "lowest_plasma_frequency_eV": 1.1, "highest_plasma_frequency_eV": 1.38, "resistivity_times_mean_free_path_along_best_axis_1e-16_ohm_m2": 36.0, "resistivity_times_mean_free_path_along_worst_axis_1e-16_ohm_m2": 52.6, "spin_polarisation_of_current_percent": 18}, "ground_state": {"method": "r²SCAN", "program": "our DFT code", "energy_above_hull_meV_per_atom": 27, "magnetic_order_without_4f_moments": "ferrimagnetic", "kind_of_order_is_decided_in_this_method": false}, "notes_on_the_results": {"notes": ["The plasma frequency is 1.38 eV at 7° from the normal to the bc plane, 1.36 along b and 1.10 at 7° from c, with a root mean square of 1.29.", "The resistivity times λ is 36.0 × 10⁻¹⁶ Ω m² at 9° from the normal to the bc plane, 39.8 along b and 52.6 at 9° from c, with a harmonic mean of 41.7.", "The mean plasma frequency is 0.99 eV for the majority spin and 0.83 eV for the minority spin, which add in squares. In these sums the two spins have 0.23 and 0.26 states per eV and atom, with root-mean-square velocities of 1.43 and 1.14 × 10⁵ m/s. With one relaxation time, the current's spin polarisation is 18%, in favour of the majority spin.", "The remaining notes are on the crystal's structure and ground state.", "The crystal's relaxation began in space group P-6 with 21 atoms in the primitive cell, and didn't keep that symmetry.", "The magnetic order is undecided, since the runs disagree on how the lowest states rank.", "A non-collinear magnetic order, of which none was calculated, is likely to be lower."]}, "run_times": {"this_property": ["Our DFT code, r²SCAN single point with band energies, 6 runs (21 atoms, 504 k-points, spin-polarised): from 3.2 min (bands at 80 k-points) to 5.0 min (bands at 320 k-points) on 16 vCPUs (AMD EPYC), summing to 27 min.", "BoltzTraP2, band interpolation and Boltzmann transport, 3 runs (21 atoms, 19 bands): from 5 s (80 irreducible k-points) to 7 s (215 irreducible k-points) on 4 vCPUs (AMD EPYC), summing to 18 s.", "Together these used 7.3 vCPU-hours."]}}